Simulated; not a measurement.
{"formula": "Mg2InVN4", "space_group": "Pmn2_1", "property": "Seebeck coefficient against doping and temperature", "of": {"carriers": "electrons"}, "method": {"name": "Boltzmann equation at a constant relaxation time, on HSE06's bands with spin–orbit coupling, as our own script fitted them to its levels and r²SCAN's", "program": "The DFT code and BoltzTraP2 26.3.1", "known_error": "In our only tests with gaps over 1 eV in r²SCAN, on three oxides and TiCoSb, whose gaps reach 2.2 eV, it fell short of all 14 measured coefficients, typically by a third."}, "notes": ["BoltzTraP2 interpolated the bands from 214 k-points that symmetry leaves distinct, and misses further points near the edges by about 1 meV.", "Each mass is that of one parabolic band with as many electrons and the same conductivity or Seebeck coefficient.", "The values without an axis are for grains of all orientations side by side.", "While one sign of carrier conducts, the coefficient depends on how the relaxation time changes with energy, and not on its length. The second set of values has scattering in proportion to the density of states, which in doped crystals missed measurements by more, nearly always falling short, and sometimes had the wrong sign.", "Doping only moves the Fermi level in the static crystal's bands, which is crude at 10²¹ per cm³. Phonon drag and polarons are left out, and whether the crystal can be so doped or so heated isn't calculated.", "The remaining notes are on the crystal's structure and ground state.", "The gap in r²SCAN is typically 20 to 30% too narrow, by our tests."], "caution": "Some of these results are doubtful; see the notes after them.", "values": {"net_doping_per_cm3": [1e+18, 1e+19, 1e+20, 1e+21], "seebeck_coefficient_microvolt_per_K": {"300 K": [-701, -503, -307, -126], "600 K": [-776, -577, -380, -185], "900 K": [-810, -611, -413, -215]}, "seebeck_coefficient_with_scattering_by_density_of_states_microvolt_per_K": {"300 K": [-654, -456, -263, -104], "600 K": [-748, -549, -352, -166], "900 K": [-789, -590, -392, -198]}, "seebeck_coefficient_by_axis_microvolt_per_K": {"a": {"300 K": [-714, -516, -319, -138], "600 K": [-786, -588, -390, -194], "900 K": [-815, -617, -418, -219]}, "b": {"300 K": [-667, -468, -272, -92], "600 K": [-738, -540, -342, -150], "900 K": [-778, -579, -381, -186]}, "c": {"300 K": [-703, -505, -308, -118], "600 K": [-772, -573, -375, -182], "900 K": [-813, -615, -417, -221]}}, "conductivity_over_relaxation_time_1e18_per_ohm_m_s": {"300 K": [0.012, 0.12, 1.1, 11], "600 K": [0.01, 0.1, 1.0, 9.8], "900 K": [0.0093, 0.093, 0.93, 9.0]}, "conductivity_over_relaxation_time_by_axis_1e18_per_ohm_m_s": {"a": {"300 K": [0.021, 0.21, 2.1, 21], "600 K": [0.021, 0.21, 2.1, 20], "900 K": [0.019, 0.19, 1.9, 19]}, "b": {"300 K": [0.0081, 0.081, 0.78, 5.7], "600 K": [0.0053, 0.053, 0.52, 4.4], "900 K": [0.0041, 0.041, 0.4, 3.6]}, "c": {"300 K": [0.0057, 0.057, 0.57, 5.3], "600 K": [0.005, 0.05, 0.49, 4.7], "900 K": [0.0045, 0.045, 0.45, 4.3]}}, "fermi_level_above_the_conduction_band_bottom_eV": {"300 K": [-0.15, -0.09, -0.03, 0.06], "600 K": [-0.35, -0.23, -0.11, 0.03], "900 K": [-0.57, -0.39, -0.21, -0.01]}, "conductivity_mass_in_electron_masses": {"300 K": [2.4, 2.4, 2.5, 2.7], "600 K": [2.7, 2.7, 2.8, 2.9], "900 K": [3.0, 3.0, 3.0, 3.1]}, "seebeck_mass_in_electron_masses": {"300 K": [5.0, 5.0, 5.0, 4.8], "600 K": [4.5, 4.4, 4.4, 4.2], "900 K": [3.9, 3.9, 3.8, 3.6]}, "highest_power_factor_over_relaxation_time_1e10_W_per_m_K2_s": {"300 K": 17, "600 K": 34, "900 K": 42}, "doping_at_that_power_factor_per_cm3": {"300 K": 7e+20, "600 K": 1e+21, "900 K": 1e+21}, "seebeck_coefficient_at_that_power_factor_microvolt_per_K": {"300 K": -156, "600 K": -185, "900 K": -215}, "gap_of_these_bands_eV": 3.49}, "structure": {"cell": {"a": 6.659, "b": 5.797, "c": 5.313}, "sites": [["Mg", "4b", 0.2481, 0.1677, 0], ["In", "2a", 0, 0.3444, 0.4987], ["V", "2a", 0, 0.6735, 0.9933], ["N", "2a", 0, 0.3722, 0.0898], ["N", "2a", 0, 0.6846, 0.6562], ["N", "4b", 0.2236, 0.8234, 0.1064]], "relaxed_in": "r²SCAN", "starting_structure": "a calculated one from the Alexandria database"}, "ground_state": {"method": "r²SCAN", "program": "dft", "energy_above_hull_meV_per_atom": 10, "magnetic_order": "none"}, "notes_on_the_results": {"notes": ["The bands are r²SCAN's, corrected by a fit to HSE06's own levels at 40 k-points. Near the edges the fit misses a point that is left out of it by about 5 meV, on average.", "The bands have a gap of 3.49 eV, against a gap of 2.67 eV in r²SCAN with spin–orbit coupling.", "Within 0.3 eV of their bottom, the conduction bands have minima at a point near k = (0, 0.22, 0.13) (2 valleys) and at the zone-boundary point k = (0, 0.5, 0.5) (one valley, 0.09 eV higher). Here k is in the reciprocal axes of the conventional cell. Valleys with a barrier of under 15 meV between them count as one.", "The highest power factor is sought among the dopings of 10¹⁷ to 10²¹ per cm³ that give the coefficient the carriers' own sign, and leave the Fermi level within 0.5 eV of the gap. At 600 and 900 K it is still rising at one of those limits."]}, "run_times": {"this_property": ["r²SCAN+SOC single point with band energies, 7 runs (16 atoms, 48 k-points): from 17 s (bands at 19 k-points) to 55 s (bands at 90 k-points) on 16 vCPUs (Intel Xeon), summing to 3.7 min.", "Gaussian-process model of a hybrid's correction to the bands, 3 runs: 2 to 4 s each on 4 vCPUs (AMD EPYC), summing to 9 s.", "HSE06+SOC single point with band energies, 2 runs (16 atoms, 24 k-points, light settings): 1.9 min (bands at 18 k-points) and 5.8 min (bands at 12 k-points) on 16 vCPUs.", "BoltzTraP2, band interpolation and Boltzmann transport (16 atoms, 28 bands, 214 irreducible k-points): 8 s on 4 vCPUs (AMD EPYC).", "BoltzTraP2, band interpolation and search for valleys (16 atoms, 28 bands, 214 irreducible k-points): 4 s on 4 vCPUs (AMD EPYC).", "Together these used 3.1 vCPU-hours."]}}